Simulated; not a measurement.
{"formula": "LaYGaSn", "space_group": "Amm2", "property": "orbital make-up of the electronic states", "method": {"name": "r²SCAN, with Löwdin's projections of the states", "program": "our DFT code", "known_error": "In our tests on 61 crystals, our DFT code and VASP agreed within 0.05 eV on a centre and 1 point on a share nine times in ten, but another choice of orbitals often changes a share by 10 to 60% of itself, and typically moves a centre by 0.1 eV, or by 0.3 for an early metal's d and 0.7 for a metal's p."}, "notes": ["Our DFT code projects the states on free atoms' orbitals, made orthogonal by Löwdin's method, and our own script averages over energy, so counts and shares are approximate.", "A shell's centre is the mean energy of the middle 80% of its filled states, over all its element's atoms, and its marks are the means around their 10% and 90% points. Its count includes its share of the bonds, so a formally empty shell has one too.", "Energies are from the Fermi level, and states are counted down to −12 eV, or −17 for La 5d, Y 4d, Ga 4s, Ga 4p, Sn 5s and Sn 5p. A shell may have gaps between its marks, so its centre is a mean and needn't be a level. Weight in a distant band can pull a mark far out, and the centre too.", "Densities of states are of both spins, and are converged to about 5%, except beside narrow peaks and in dips. Those at the Fermi level are averaged over about 0.1 eV, so beside a steep edge they take in its tail.", "The rest of the states lies in shells that aren't named, such as most elements' outer s, or in no orbital, as between the atoms. Most metals' empty p shells aren't projected on, so their neighbours' counts and shares take in part of that weight.", "The d shells of La and Y are wide enough to take in part of the neighbours' states, so their weight in the filled states and at the Fermi level can be too high.", "The f shell of La is empty in the free atom, so its count is mixed in from other states, and its weight in the filled states and at the Fermi level depends much on the projection.", "These states are calculated without spin–orbit coupling, which would split Sn 5p."], "caution": "The crystal's structure or ground state is in some doubt; see the notes after the results.", "structure": {"cell": {"a": 4.236, "b": 4.585, "c": 11.562}, "sites": [["La", "2a", 0, 0, 0], ["Y", "2b", 0.5, 0, 0.2813], ["Ga", "2b", 0.5, 0, 0.5609], ["Sn", "2a", 0, 0, 0.7168]], "relaxed_in": "r²SCAN", "starting_structure": "a calculated one from the Alexandria database"}, "values": {"filled_shells": {"La 5d": {"electrons_per_atom": 2.2, "centre_eV": -1.63, "lower_mark_eV": -5.7, "upper_mark_eV": -0.2}, "La 4f": {"electrons_per_atom": 0.1, "centre_eV": -1.33, "lower_mark_eV": -4.1, "upper_mark_eV": -0.2}, "Y 4d": {"electrons_per_atom": 1.9, "centre_eV": -1.52, "lower_mark_eV": -5.7, "upper_mark_eV": -0.2}, "Ga 4s": {"electrons_per_atom": 1.2, "centre_eV": -5.93, "lower_mark_eV": -8.5, "upper_mark_eV": -3.1}, "Ga 4p": {"electrons_per_atom": 2.2, "centre_eV": -1.79, "lower_mark_eV": -5.9, "upper_mark_eV": -0.5}, "Sn 5s": {"electrons_per_atom": 1.3, "centre_eV": -7.45, "lower_mark_eV": -8.7, "upper_mark_eV": -4.5}, "Sn 5p": {"electrons_per_atom": 2.9, "centre_eV": -2.19, "lower_mark_eV": -5.0, "upper_mark_eV": -1.0}}, "states_at_the_fermi_level_per_eV_per_atom": 0.41, "mean_states_per_eV_per_atom_in_ranges_from_the_fermi_level": {"−1.5 to 0 eV": 0.78, "−0.3 to 0 eV": 0.75, "0 to 0.3 eV": 0.38, "0 to 1.5 eV": 0.58}, "shares_at_the_fermi_level_percent": {"La 5d": 37, "Y 4d": 36, "Ga 4p": 12, "Sn 5p": 7, "La 4f": 3, "Ga 4s": 1, "the rest": 5}, "states_at_the_fermi_level_per_eV_per_atom_of_its_element": {"La 5d": 0.6, "La 4f": 0.041, "Y 4d": 0.59, "Ga 4s": 0.011, "Ga 4p": 0.2, "Sn 5s": 0.005, "Sn 5p": 0.12}}, "ground_state": {"method": "r²SCAN", "program": "our DFT code", "energy_above_hull_meV_per_atom": 69, "magnetic_order": "antiferromagnetic", "kind_of_order_is_decided_in_this_method": false}, "notes_on_the_results": {"notes": ["Within 1.5 eV of the Fermi level the density of states, per eV and atom and averaged over about 0.1 eV, is highest (1.07) at −1.40 eV. It stays above half of that from −2.23 to −0.08 eV, which reaches beyond those 1.5 eV. Within 1.5 eV of the Fermi level it is lowest (0.36) at +0.10 eV.", "The remaining notes are on the crystal's structure and ground state.", "The magnetic order is undecided, since the lowest states are too close to rank with confidence. Only some starts reach its moments, and DFT often gives such a metal moments that the real one lacks, so this one's may not be real."]}, "run_times": {"this_property": ["Our DFT code, r²SCAN single point with density of states (8 atoms, 216 k-points, 1,344-point k-mesh for the density of states, spin-polarised): 63 s on 16 vCPUs (AMD EPYC)."]}}